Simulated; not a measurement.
{"material": "amorphous Sn₇₇Zn₂₃ oxide", "nominal_atomic_percent": {"O": 63.9, "Sn": 27.8, "Zn": 8.3}, "how_its_cells_were_made": "The learned potential PET-MAD-S 1.6 cooled 6 melts of about 101 atoms (starting temperature 3400 to 3600 K) at 74 to 220 K/ps, with its pressure corrected to DFT's, to 45% of their starting temperature, and then to 300 K in a few ps. VASP, in r²SCAN+rVV10 without spin, then relaxed each glass's atoms and volume at 0 K. Springs kept the hot anions from pairing. So fast a quench leaves more disorder than a real glass has, and the composition may really crystallise or unmix.", "cell": "Number 4 of 6. One cell's values scatter about the glass's.", "atoms_in_the_cell": {"O": 64, "Sn": 28, "Zn": 8}, "structure": {"method": "A learned potential's quench, last relaxed in r²SCAN+rVV10 by our DFT code.", "cubic_cell_side_angstrom": 10.913, "positions_angstrom": {"O": [[6.72, 4.62, 3.42], [5.58, 10.68, 0.81], [3.79, 8.55, 0.39], [5.29, 3.34, 7.93], [3.98, 0.7, 7.17], [0.08, 5.45, 0.45], [2.32, 2.62, 6.82], [3.5, 5.34, 9.89], [7.52, 0.89, 4.39], [6.44, 6.52, 1.55], [4.13, 5.32, 3.11], [10.6, 9.67, 9.66], [10.09, 4.2, 3.54], [0.06, 2.07, 2.54], [6.61, 4.83, 10.33], [6.02, 7.97, 10.03], [5.87, 5.91, 8.06], [3.95, 7.43, 4.82], [10.6, 10.48, 3.57], [8.03, 10.56, 9.83], [6.72, 0.8, 7.04], [4.84, 3.71, 1.04], [3.13, 1.43, 2.1], [0.18, 7.23, 7.84], [0.81, 4.67, 8.97], [9.75, 8.24, 5.47], [7.47, 3.32, 5.69], [3.63, 8.12, 7.73], [1.65, 10.61, 0.87], [7.83, 8.83, 1.44], [2.05, 4.08, 3.94], [1.49, 7.37, 10.36], [10.67, 8.68, 1.46], [1.73, 1.41, 4.47], [4.56, 2.75, 4.25], [0.31, 4.5, 6.12], [9.06, 5.24, 8.95], [9.56, 2.9, 0.06], [8.66, 5.03, 1.46], [2.19, 6.8, 2.06], [0.61, 1.75, 9.29], [6.1, 6.23, 5.58], [1.14, 0.01, 7.25], [8.73, 5.79, 5.98], [1.12, 7.17, 4.87], [7.96, 7.85, 7.92], [3.02, 10.56, 9.58], [9.93, 1.8, 5.08], [7.14, 2.41, 1.92], [9.28, 2.08, 8.01], [5.16, 8.44, 2.89], [10.1, 6.83, 3.12], [8.95, 7.37, 10.56], [6.61, 9.12, 6.13], [7.55, 7.36, 3.76], [9.01, 10.57, 7.03], [1.91, 3.86, 1.3], [1.93, 9.29, 3.15], [8.88, 0.36, 1.33], [6.41, 2.11, 10.0], [5.6, 10.26, 8.81], [4.32, 10.85, 4.6], [3.74, 2.09, 9.67], [3.11, 5.43, 6.22]], "Sn": [[10.63, 6.43, 6.15], [3.46, 1.56, 5.43], [10.18, 3.4, 9.19], [4.85, 3.89, 9.86], [7.36, 6.49, 9.36], [1.35, 0.48, 2.68], [7.38, 9.81, 7.99], [1.79, 8.61, 1.06], [10.46, 3.84, 1.57], [0.44, 3.06, 4.65], [4.17, 8.96, 9.36], [7.18, 0.96, 0.49], [9.34, 9.6, 0.24], [10.63, 6.51, 9.58], [5.69, 6.54, 3.55], [10.88, 8.54, 3.73], [6.78, 4.35, 1.39], [8.38, 1.58, 6.23], [8.57, 6.99, 1.92], [10.45, 0.2, 8.34], [7.84, 7.58, 5.75], [2.57, 6.02, 4.18], [4.5, 6.73, 6.73], [5.39, 1.37, 8.43], [2.32, 1.17, 8.35], [2.13, 5.61, 0.38], [5.82, 8.64, 1.05], [3.47, 3.36, 2.55]], "Zn": [[6.14, 10.62, 5.04], [9.2, 0.88, 3.25], [3.69, 9.18, 3.98], [6.51, 4.46, 6.85], [6.49, 2.58, 3.91], [1.91, 4.44, 7.37], [8.44, 4.62, 4.42], [3.5, 0.59, 0.37]]}}, "density": {"method": "The volume that VASP's r²SCAN+rVV10 gave after the learned potential's quench.", "known_error": "It was 4% from the measured density (root mean square) in 45 oxide glasses and dense films.", "g_per_cm3": 6.22}, "thermal_conductivity": {"method": "Calculated by the harmonic theory of Allen and Feldman, in r²SCAN+rVV10 without spin, by our plane-wave PAW DFT code. That relaxed the cell's atoms again at its volume, to 0.003 eV/Å, and found its force constants by perturbation theory, at 500 eV and Γ. They were interpolated to 4×4×4 wavevectors, with the long-ranged forces of the Born charges. A mode's diffusivity sums its couplings to the others by the heat flux, and we gave that sum's delta function a Gaussian's standard deviation of 1.1 meV, which is four spacings of the lower half of the modes. The modes have Bose–Einstein statistics, and the structure is frozen at every temperature. Anharmonicity, the long free paths of sound waves, any electrons' heat and a film's interfaces are left out.", "known_error": "It usually reads low, and it failed its check on films. For about 55 bulk oxide glasses at room temperature, it gave a median 0.8 of the measured value, and 0.65 to 1.1 for eight in ten. About a quarter of those were measured as diffusivities, which we multiplied by our own heat capacities. For 19 oxide and nitride films the median was 0.8 too, but that range was 0.5 to 1.6, and it predicted the changes between one laboratory's films no better than assuming none. In–Zn and In–Ga–Zn oxides read 0.45 to 0.75, and no oxide of Hf or Zr could be checked. Other temperatures are nearly unchecked, and the cold values can be much lower still, as Si₃N₄'s was at 100 K.", "at_300_k_w_per_m_k": 0.728, "along_x_y_and_z_at_300_k_w_per_m_k": [0.729, 0.725, 0.732], "by_temperature_w_per_m_k": {"100 K": 0.392, "150 K": 0.522, "200 K": 0.615, "250 K": 0.681, "300 K": 0.728, "400 K": 0.787, "500 K": 0.819, "600 K": 0.839}}, "dielectric_response": {"method": "Perturbation theory in r²SCAN+rVV10 by our DFT code, on a shifted 2×2×2 mesh, with the ions' part from the harmonic modes at Γ. One soft mode can dominate that part in a cell.", "known_error": "These weren't themselves checked against measurements. In 356 oxide cells both constants were a median 2% above those of a method in VASP, whose static constant erred by about 25% against measured oxides. That one was 1.6 to 1.8 times too high for five of nine films with much La or Zr, and only 0.4 to 0.6 of the four highest measured constants, those of Nb₂O₅, SrTa₂O₆, LaLuO₃ and a bismuth borate.", "electronic_dielectric_constant": 4.14, "static_dielectric_constant": 12.7, "mean_born_charges_e": {"O": -2.04, "Sn": 4.02, "Zn": 2.24}}, "notes_on_the_results": {"remarks": ["1 of the 6 melts showed Bragg peaks at first, and ended amorphous only when cooled again, faster."]}, "run_times": ["r²SCAN+rVV10 relaxation, perturbation theory with a field and Allen–Feldman sums in our DFT code (100 atoms): 453 s on 16 vCPUs (AMD EPYC)."]}